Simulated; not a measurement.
{"what": "Modifying a surface, as before an etch: added HF, on a rearranged form of bare monoclinic HfO₂(001)", "coverage": "9 HF molecules in the cell, which is 8.5 per nm², or 9/4 for each (1×1) cell of the unreconstructed face", "series": "The coverage changes, through 1, 3, 6, 9, 12 and 18 in the cell.", "method": "Plane-wave PAW DFT in our DFT code, with a smooth cutoff centred on 570 eV, a Γ-centred 2×2 mesh, a dipole correction, and Gaussian smearing of 0.02 eV, extrapolated to zero. Slabs and gases were relaxed in r²SCAN+rVV10. RPBE, rev-vdW-DF2 and HSE06 are single points on the r²SCAN+rVV10 structures and lattice, and of those only rev-vdW-DF2 has dispersion. The cell keeps the untreated lattice, so a modified layer can be strained. Energies have no zero-point, thermal or spin–orbit terms, and none is a barrier. Each slab's energy had a search for lower electronic states, spin-polarised ones included (a lighter one in HSE06). Each gas is the lowest of a few shapes, in each functional's own lowest spin, which needn't be the measured ground state.", "starting_surface": "Hf₃₂O₆₄, over 105.5 Å². The slab was cut from the bulk crystal, with 4 trilayers, of which the lowest is held. Its back is bare and relaxed. All that, and any count in its name, describes the surface as it was first made. A further search with nothing added, on learned potentials and then in DFT, found a rearranged form, which is the start here. Its energy against the first, in eV a cell, is -0.35 in r²SCAN+rVV10, -0.07 in RPBE and -0.15 in rev-vdW-DF2. Back bonds broken: 2 Hf–O. New ones: 2 Hf–O. A real surface needn't have this form.", "search": "Basin hopping with short anneals, on the learned potentials PET-MAD-XS and PET-MAD-S (1.6), which have no spin, tried 11,358 structures, with the added atoms on the surface, in its bonds and beneath it. From the lowest, 200 more were tried on another learned potential. The lowest from a search that began on the surface as it was first made was a start and a candidate too. The lowest structures on like materials and with other added elements were also tried here, first on a learned potential. The surface's own atoms could move, but none was added or lost. A structure didn't count if a molecule had come off (but for a hydride that hydrogen bonds hold), if two like added atoms had bonded, if one lay among the held atoms, or if it stood over 6 Å above the starting top. DFT calculated 21 of them and relaxed 13, with PET-MAD-S choosing the optimiser's steps. The lowest in this cell needn't be the real surface's form, nor one that it can reach.", "known_errors": "This surface's values haven't been checked against measurements. On elemental metals, r²SCAN+rVV10 overbound 14 measured adatoms by a mean 12% of their bonds (0.41 eV), and RPBE erred by 5%. Against nine measured enthalpies of reactions among main-group gases, the bare electronic energies were off by a mean 2% (0.16 eV) in r²SCAN+rVV10, 8% in RPBE, 5% in rev-vdW-DF2 and 2% in HSE06. Against four of tungsten's fluorides, which also lack spin–orbit coupling, r²SCAN+rVV10 overbound by a mean 7% (0.9 eV). Removal energies haven't been checked against measurements, and aren't etch rates. They can jump by several eV between coverages, with how well the hole heals. Of about 1,600 whose remaining atoms another calculation also reached, a fifth were over 10% lower with the rest in its lowest known form. RPBE's removal energies can be far below the others'. In one test each on Si, TiN and HfO₂, relaxing the slabs in RPBE at its own volume raised them by 1, 5 and 19% (up to 0.65 eV), which closed under a fifth of that difference. A second search, twice as hard and from another seed, ended over 0.05 eV a cell above or below the first in 3 of 78 plain overlayers, and in 33 of 76 rebuilt layers. Those 33 differed by a median 3% of the mean reaction energy (0.04 eV), and four by over 10%. On the same structures and one k-point, VASP differed from our DFT code by a mean 0.7% in both 173 reaction energies (0.01 eV) and 100 removal energies (0.03 eV). Lower structures can still have been missed. A rebuilt layer's shift of levels depends on the structure that its search ended in, which all the methods share. In 76 such layers a second search moved it by a mean 22% (0.24 eV) in r²SCAN+rVV10, and by up to 2 eV, with a change of sign. It moved 78 plain overlayers' shifts by a mean 4%, and seven of those by 0.05 to 0.5 eV.", "lowest_structure_in_r²SCAN+rVV10": "Back bonds broken in the cell: 2. Added atoms that lie beneath a neighbour, other than H on N, O or a halogen: 0. Still whole: 0 of the 9 HF. New bonds among the surface's own atoms: 1 Hf–O. These changes count from the rearranged start. Of the back bonds of the surface as it was first made it breaks fewer (1), so some may only undo that rearrangement. Formed, and still on the surface: 1 H₂O (1 bonded to an atom of the surface).", "reaction_energies_eV (negative is downhill)": [{"reaction": "HF(g) → HF(surface, split or whole)", "mean_from_the_starting_surface": {"r²SCAN+rVV10": -2.02, "RPBE": -1.18, "rev-vdW-DF2": -1.73, "HSE06": -1.68}, "methods_on_its_sign": "they agree", "mean_from_6_to_9_in_the_cell": {"r²SCAN+rVV10": -1.5, "RPBE": -0.72, "rev-vdW-DF2": -1.25, "HSE06": -1.18}}], "taking_off_an_atom": {"about": "The energy to take one atom of the surface into the gas, alone or with ligands from within 5 Å. PET-MAD-S ranked up to 12 unlike atoms that have enough within that reach, mostly with only their own and the nearest others, and DFT relaxed what the easiest of those left behind. That had no further search, so each value is an upper bound on its reaction's energy in this cell. A lone atom was taken from a modified site. Bonds and moves are net changes, since a like atom can drop into the hole. Only these products were tried.", "from_this_surface": [{"leaves_as": "HfF₄(g)", "its_unpaired_electrons_in_r²SCAN+rVV10": 0, "energy_eV": {"r²SCAN+rVV10": 5.36, "RPBE": 1.64, "rev-vdW-DF2": 4.24, "HSE06": 3.82}, "methods_on_the_sign": "they agree", "bonds_cut": {"Hf–O": 5, "Hf–F": 4}, "net_bonds_gained_by_the_rest": {"Hf–O": 1, "Hf–F": -1}, "its_ligands": "It had 2 of its 4 ligands, and took 2 from other atoms.", "atoms_tried": 8, "largest_move_of_the_rest_Å": 1.47, "with_the_rest_in_its_lowest_known_form": {"about": "Another calculation reached a lower structure of the remaining atoms, by taking HfF₄ off the surface with added HF (9 in the cell), in another structure of that surface. Getting there from this one may take several hops, which weren't calculated.", "energy_eV": {"r²SCAN+rVV10": 4.75, "RPBE": 1.14, "rev-vdW-DF2": 3.63, "HSE06": 3.24}}}, {"leaves_as": "H₂O(g)", "its_unpaired_electrons_in_r²SCAN+rVV10": 0, "energy_eV": {"r²SCAN+rVV10": 1.01, "RPBE": -0.08, "rev-vdW-DF2": 0.78, "HSE06": 0.54}, "methods_on_the_sign": "they disagree, though the two with dispersion agree", "bonds_cut": {"Hf–O": 1}, "its_ligands": "It had 2 of its 2 ligands already.", "atoms_tried": 12, "largest_move_of_the_rest_Å": 0.9}]}, "the_modified_layer": {"about": "All in r²SCAN+rVV10, as means over each group. For the surface's own atoms, two numbers are the values before and after the modification. Bonds are judged by distance. A back bond joins two of the starting surface's atoms, other than H and terminal groups, and counts as broken once it's 25% longer or another atom has gone into it. ICOHP (more negative for a stronger covalent bond, and not a bond energy) and the bond order ICOBI come from our DFT code's own, still provisional projection, and compare only between bonds of the same elements. Bader's charges are left out where their basins are in doubt. Löwdin's depend on the projection, and show only trends.", "added_atoms": [{"atoms": "5 F, bonded to 2 Hf", "height_over_those_Å": 0.96, "Bader_charge_e": -0.78, "Löwdin_charge_e": -0.47, "F–Hf": {"length_Å": 2.131, "range_Å": [2.07, 2.19], "ICOHP_eV": -3.88, "ICOBI": 0.38}}, {"atoms": "4 F, bonded to 1 Hf", "height_over_those_Å": 1.82, "Bader_charge_e": -0.75, "Löwdin_charge_e": -0.51, "F–Hf": {"length_Å": 1.987, "range_Å": [1.97, 2.02], "ICOHP_eV": -5.83, "ICOBI": 0.65}}, {"atoms": "9 H, bonded to 1 O", "height_over_those_Å": 0.72, "Bader_charge_e": 0.63, "Löwdin_charge_e": 0.43, "H–O": {"length_Å": 0.969, "ICOHP_eV": -9.14, "ICOBI": 0.75}}], "lowest_and_highest_added_atom_over_the_starting_top_Å": [-1.23, 1.02], "mean_distance_to_the_nearest_like_added_atom_Å": {"H": 2.5, "F": 2.73}, "the_surface's_atoms": [{"atoms": "3 Hf, bonded to 1 F of the added atoms", "rise_Å": -0.16, "Bader_charge_e": [2.65, 2.77], "change_of_Löwdin_charge_e": 0.09, "back_bonds_an_atom": {"before": 6.0, "kept": 6.0}, "kept_back_bonds": {"to": "O", "length_Å": [2.12, 2.114], "ICOHP_eV": [-5.01, -4.67], "ICOBI": [0.62, 0.54]}}, {"atoms": "4 Hf, bonded to 2 F of the added atoms", "rise_Å": 0.11, "Bader_charge_e": [2.65, 2.79], "change_of_Löwdin_charge_e": 0.11, "back_bonds_an_atom": {"before": 5.2, "kept": 5.0, "broken": 0.2, "new": {"O": 0.2}}, "kept_back_bonds": {"to": "O", "length_Å": [2.069, 2.151], "ICOHP_eV": [-5.44, -4.37], "ICOBI": [0.689, 0.515]}}, {"atoms": "1 Hf, bonded to 3 F of the added atoms", "rise_Å": -0.04, "Bader_charge_e": [2.65, 2.8], "change_of_Löwdin_charge_e": 0.08, "back_bonds_an_atom": {"before": 5.0, "kept": 4.0, "broken": 1.0}, "kept_back_bonds": {"to": "O", "length_Å": [2.068, 2.129], "ICOHP_eV": [-5.35, -4.59], "ICOBI": [0.688, 0.55]}}, {"atoms": "7 O, bonded to 1 H of the added atoms", "rise_Å": -0.14, "Bader_charge_e": [-1.27, -1.28], "change_of_Löwdin_charge_e": -0.01, "back_bonds_an_atom": {"before": 2.0, "kept": 1.9, "broken": 0.1, "new": {"Hf": 0.1}}, "kept_back_bonds": {"to": "Hf", "length_Å": [1.955, 2.089], "ICOHP_eV": [-7.22, -4.91], "ICOBI": [0.956, 0.564]}}, {"atoms": "1 O, bonded to 2 H of the added atoms", "rise_Å": 0.93, "Bader_charge_e": [-1.29, -1.26], "change_of_Löwdin_charge_e": 0.04, "back_bonds_an_atom": {"before": 2.0, "kept": 1.0, "broken": 1.0}, "kept_back_bonds": {"to": "Hf", "length_Å": [1.956, 2.311], "ICOHP_eV": [-7.3, -2.98], "ICOBI": [0.971, 0.354]}}], "broken_back_bonds_in_the_cell": 2}, "levels_eV": {"about": "The edges are the highest filled and lowest empty levels on the mesh, from the vacuum over the top face. The whole slab's are often states of its untreated back, so the upper half's take only levels with a third or more of their weight above about the starting slab's middle, and can jump by 1 eV or more as a level crosses that share. They are a thin slab's, which may be surface states, and aren't the bulk's ionisation energy or electron affinity.", "edges": {"r²SCAN+rVV10": {"before": {"whole_slab": [-7.71, -3.46], "upper_half": [-8.09, -3.24]}, "after": {"whole_slab": [-7.22, -2.98], "upper_half": [-7.83, -2.78]}}, "HSE06": {"before": {"whole_slab": [-8.45, -3.1], "upper_half": [-8.83, -2.92]}, "after": {"whole_slab": [-8.01, -2.66], "upper_half": [-8.62, -2.42]}}}, "rise_of_the_vacuum_level_over_the_held_atoms'_potential": {"r²SCAN+rVV10": -0.49, "RPBE": -0.43, "rev-vdW-DF2": -0.5, "HSE06": -0.45}}, "other_structures": {"others_that_r²SCAN+rVV10_relaxed_to_within_0.01_to_0.2_eV_a_cell": 0, "some_with_other_sites_or_bonds (which needn't be the next lowest)": [{"r²SCAN+rVV10_energy_above_this_one_eV_a_cell": 0.79, "added_atoms": "8 H bonded to 1 O; 4 F bonded to 1 Hf; 4 F bonded to 2 Hf; 1 F bonded to 1 H; 1 H bonded to 1 F. Broken bonds of the surface's own: 0."}]}, "structure": {"about": "Relaxed in r²SCAN+rVV10, in Cartesian Å, and without its 56 deepest atoms.", "cell": [[10.179, 0.0, 0.0], [0.0, 10.368, 0.0], [0.0, 0.0, 29.0]], "added": ["H 5.31 3.84 13.04", "H 5.05 2.26 12.99", "F 4.40 0.75 12.97", "F 9.64 0.73 12.95", "F 9.62 5.94 12.94", "H 2.47 6.65 12.91", "F 4.59 5.50 12.90", "H 7.54 6.70 12.90", "H 7.52 1.49 12.90", "H 2.28 1.41 12.88", "H 0.78 9.68 12.35", "H 0.83 4.59 12.30", "F 7.91 8.98 12.15", "F 2.86 8.95 12.13", "F 7.97 3.80 12.12", "H 6.05 10.00 12.10", "F 2.93 3.71 12.06", "F 5.78 4.61 10.80"], "others": ["O 5.68 2.98 12.77", "O 7.37 1.22 11.99", "O 7.34 6.49 11.98", "O 2.31 6.43 11.98", "O 2.17 1.23 11.94", "O 0.43 9.29 11.54", "O 0.48 4.19 11.49", "O 5.58 9.51 11.41", "Hf 8.94 5.41 11.15", "Hf 8.99 0.22 11.15", "Hf 3.81 0.23 11.11", "Hf 3.89 5.42 11.07", "Hf 6.73 2.78 10.72", "Hf 6.77 7.99 10.66", "Hf 1.69 7.95 10.63", "Hf 1.69 2.79 10.60", "O 4.98 7.00 10.43", "O 5.00 1.72 10.39", "O 10.17 1.64 10.32", "O 0.01 6.80 10.32", "O 8.33 9.13 9.70", "O 8.32 3.93 9.70", "O 3.22 9.14 9.67", "O 3.25 3.96 9.64", "O 7.80 1.28 9.48", "O 7.81 6.46 9.45", "O 2.73 6.46 9.42", "O 2.73 1.28 9.42", "O 0.86 8.73 8.86", "O 0.86 3.54 8.84", "O 6.00 8.66 8.80", "O 6.07 3.35 8.72", "Hf 9.36 2.37 8.49", "Hf 9.39 7.54 8.48", "Hf 4.32 7.57 8.47", "Hf 4.33 2.36 8.45", "Hf 7.18 4.92 8.09", "Hf 7.20 10.14 8.07", "Hf 2.08 10.14 8.05", "Hf 2.10 4.95 8.03"]}, "beyond_DFT": {"method": "The RPA is exact exchange and the random-phase approximation's correlation on PBEsol's orbitals, in our DFT code, as single points without spin on the r²SCAN+rVV10 structures, and rSE adds renormalised single excitations. The slabs have one shifted k-point, or 2×2 where that needed a large correction, and 10 Å or more of vacuum, and the response a cutoff of 200 eV, with our DFT code's own corrections for the mesh and that cutoff. A 2×2 mesh moved three such energies by at most 2%, and six with large corrections by 1 to 22% (about 0.02 eV at most). 400 eV moved three on Si(100) by about 1%. These values haven't been checked against measurements.", "k_mesh": "1×1", "reaction": "HF(g) → HF(surface, split or whole)", "mean_from_the_starting_surface_eV": {"RPA": -1.79, "RPA+rSE": -2.0}, "doubts": ["rSE may overbind on a metal with an empty d shell: against 13 measured adsorptions on TiO₂ it did so by a mean 29% (0.23 eV), where the plain RPA erred by 8%."]}, "run_times": ["r²SCAN+rVV10 relaxation of the starting surface in our DFT code, with other functionals' single points, 2 runs (96 atoms): 621 to 896 s each on 16 vCPUs (AMD EPYC).", "r²SCAN+rVV10 relaxations of a gas in our DFT code, with other functionals' single points, 3 runs (2 to 5 atoms): 202 to 1,851 s each on 8 vCPUs (AMD EPYC).", "relaxations with the treatment undone, on the learned potential PET-MAD-S (1.6): 60 s on 16 vCPUs (AMD EPYC 9755).", "HSE06 single points in our DFT code, from r²SCAN+rVV10's states, 2 runs (96 to 114 atoms): 2,019 to 4,665 s each on 32 vCPUs (Intel Xeon).", "basin hopping on the learned potentials PET-MAD-XS and PET-MAD-S (1.6), 2 runs (114 atoms): 2,850 to 3,361 s each on 16 vCPUs (AMD EPYC, Intel Xeon).", "random changes to structures, with no calculation: 7 s on 4 vCPUs (AMD EPYC).", "relaxations with a learned potential, and not DFT, 4 runs (114 atoms): 1 to 36 s each on one shared H100.", "r²SCAN+rVV10 relaxations of a coverage's candidates in our DFT code, with other functionals' single points (114 atoms): 4,135 s on 16 vCPUs (AMD EPYC).", "r²SCAN+rVV10 relaxations of the surfaces that products leave behind, in our DFT code, with other functionals' single points (111 atoms): 4,788 s on 16 vCPUs (Intel Xeon).", "the RPA on PBEsol's orbitals, in our DFT code, 2 runs (96 to 114 atoms): 50 to 56 s each on one H100.", "the RPA on PBEsol's orbitals, in our DFT code (2 atoms): 10 s on one H200."]}